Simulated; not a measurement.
{"formula": "RbAuScTe3", "space_group": "P2_1/m", "property": "Bader charges", "method": {"name": "r²SCAN+rVV10, with Bader's analysis of the density", "program": "our DFT code", "known_error": "In our tests on over 100 crystals, our DFT code's and VASP's mean charges of an element differed by 0.01 e in the median, and by about 0.3 e at most, in perchlorates, where our DFT code's match a calculation with all the electrons."}, "notes": ["Sites are numbered by element in the order of the structure's list, and are given only where an element's atoms differ by 0.05 e or more.", "A Bader charge is not an oxidation state: in a salt it's usually smaller, and in an alloy it also counts how the atoms share the space.", "Our own script averages the atoms' charges, and gives any maximum of the density on a bond between two like atoms of a non-metal or metalloid to those atoms.", "Electrons between the atoms, as in an electride, count as an atom's unless the density has a maximum there.", "The values leave out spin–orbit coupling."], "values": {"mean_charges_e": {"Rb": 0.79, "Au": -0.29, "Sc": 1.68, "Te": -0.73}, "charges_of_unlike_sites_e": {"Te1": -0.81, "Te2": -1.06, "Te3": -0.31}, "mean_basin_volumes_Å3": {"Rb": 28.6, "Au": 24.1, "Sc": 11.6, "Te": 42.0}}, "structure": {"cell": {"a": 9.559, "b": 4.138, "c": 10.559, "beta": 113.06}, "sites": [["Rb", "2e", 0.2173, 0.25, 0.2569], ["Au", "2e", 0.0767, 0.25, 0.6036], ["Sc", "2e", 0.6781, 0.25, 0.149], ["Te", "2e", 0.1191, 0.25, 0.8737], ["Te", "2e", 0.5384, 0.25, 0.8472], ["Te", "2e", 0.7556, 0.25, 0.4455]], "relaxed_in": "r²SCAN+rVV10", "starting_structure": "a calculated one from the Alexandria database"}, "ground_state": {"method": "r²SCAN+rVV10", "program": "our DFT code", "energy_above_hull_meV_per_atom": 56, "magnetic_order": "none"}, "run_times": {"this_property": ["Our DFT code, r²SCAN+rVV10 single point with Bader charges (12 atoms, 240 k-points): 13 s on 16 vCPUs (AMD EPYC)."]}}